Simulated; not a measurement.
{"title": "HF breaking the last Si–O back bond of (*O)SiF₃, with H₂O as the proton's relay, on amorphous SiO₂ with 4.1 F per nm² (after 1 HF), at site 2", "sort": "cleavage of the last back bond", "process": "chemical etching, by neutral molecules or atoms in a vacuum, with no ions, light or solvent", "equation": "(*O)SiF₃ + HF(g) + H₂O(g) → *OH + H₂O(g) + SiF₄(g)", "notation": "A star marks an atom that is bound to the rest of the solid, a dot a dangling bond, and (g) one molecule or atom in the gas.", "surface": "amorphous SiO₂ with 4.1 F per nm². The surface had already been through (*O)₂SiF₂ + HF(g) → (*O)SiF₃ + *OH. Each earlier step gave the lowest such product that a search found, whatever its barrier. The values are those of this slab's site 2 alone, and a glass's other sites can differ widely, even with the same formula.", "molecules": ["HF, hydrogen fluoride", "H₂O, water"], "series": [{"series": "A molecule breaks one of a surface atom's bonds (the etchant: HF; the surface: amorphous SiO₂ with 4.1 F per nm²; the site: 2; the bond: to *O (a back bond); the atom's end groups: F₃; the atom's bonds to the solid: 1; the earlier steps: 1 × HF)", "what_changes": "the proton's relay", "here": "H₂O"}, {"series": "A molecule breaks one of a surface atom's bonds (the etchant: HF; the proton's relay: H₂O; the atom's end groups: F₃; the atom's bonds to the solid: 1; the earlier steps: 1 × HF; the kind of bond: one to the solid)", "what_changes": "the surface and its site", "here": "amorphous SiO₂ with 4.1 F per nm²; site 2; (*O)SiF₃; bond to *O (a back bond)"}, {"series": "A molecule breaks one of a surface atom's bonds (the etchant: HF; the proton's relay: H₂O; the surface: amorphous SiO₂ with 4.1 F per nm²; the site: 2; the atom's end groups at first: F₂; the kind of bond: one to the solid; the earlier steps' gas: HF)", "what_changes": "the number of earlier steps on that atom", "here": "1, (*O)SiF₃, bond to *O (a back bond)"}], "method": {"slab": "The slab was cut from a glass that the learned potential PET-MAD-S 1.6 quenched from the melt, and that r²SCAN+rVV10 relaxed to zero stress. Its lower part is held, and the cut bonds there are capped with H or OH. That potential chose which silanols to condense, and annealed the top, and r²SCAN+rVV10 then chose among several forms. F took the place of every silanol's OH, and one Si bears two. For this record DFT relaxed all but the 34 held atoms of the slab's 97 (Si₂₉H₇O₅₄F₇), in a periodic cell of 12.05 by 12.04 Å at 91° (1.45 nm²) that is 25 Å high. The cell's sides and the held atoms' places were set beforehand, with our DFT code, another plane-wave PAW code.", "dft": "Plane-wave PAW DFT in VASP 6.6.1, with a cutoff of 500 eV, the Γ point alone, Gaussian smearing of 0.01 eV and a dipole correction. Each gas is one molecule in a box, at the same cutoff. The PAW datasets are VASP's F_GW_new, H_GW, O_GW_new and Si, whose projectors are applied in real space on slabs. Structures were converged on r²SCAN+rVV10's own forces, to 0.03 eV/Å unless a doubt says otherwise, by our optimiser, in which a learned potential only chooses the next point. Each energy is then a single point from a fresh start, with its total moment held at a whole number. Where a closed shell on a slab had orbitals that polarise easily, or a narrow gap, a start with opposed moments was tried too, and a triplet if that won, if the gap was narrow or, in r²SCAN+rVV10, if one atom had filled and empty levels close together. A molecule with a small gap was tried at other total moments. Other methods began from r²SCAN+rVV10's moments, and on a slab kept an open shell's total. The lowest state is given, and that search can miss a lower one. The values in HSE06-D3(BJ), rev-vdW-DF2 and RPBE are such single points on r²SCAN+rVV10's structures, and not those methods' own minima or saddles. RPBE has no dispersion term, so can put a state that dispersion binds, as it does a large adsorbed molecule, far too high. Short launches in RPBE start each run, seed its spins, and print the charges of r²SCAN+rVV10's orbitals, which they then hold still. Their energies and forces, of which VASP can warn, aren't used. HSE06's exact exchange is on VASP's coarser grid (PRECFOCK = Fast), which by an estimate puts about 1% of such cases off by 0.02 to 0.05 eV, or over 10% of a small value.", "search": "Paths were searched with the potential PET-MAD (PET-MAD-S 1.6, learned from r²SCAN without spin), with D3(BJ) added. From 1 choice of reacting atoms it relaxed 179 poses with the bonds half made, tried to climb from 26 of them to saddles, and drove the bonds from 16 other starts, and found 41 paths, repeats included. 6 of the lowest paths were then tried in DFT. The record gives one that runs downhill from the gas if there is one, and otherwise the lowest, preferring those without side reactions. Each saddle has a negative curvature in DFT, and was followed down on both sides. A lower path, or another reaction altogether, may exist. Any barrier between the gas and the path's start wasn't searched for in DFT. Beside those counts, a second search from 40 new starts, with another learned potential, offered DFT two further paths. The lowest product was also sought by a second search, from new starts. Adsorbed forms were then sought again, by 236 relaxations on PET-MAD, this time also keeping those in which a proton passes to a base. DFT relaxed none of the new forms.", "clusters": "A value “on a cluster” is the slab's in HSE06-D3(BJ), plus the named method's less HSE06-D3(BJ)'s on H6F4O2Si2, which is cut from each structure around the reacting atoms, with H on its 3 cut bonds. A gas is its own cluster. Those runs are PySCF's, all-electron and scalar-relativistic (X2C), with density fitting and no counterpoise correction. The functionals are in x2c-TZVPPall with added diffuse functions, and the VV10 and rVV10 terms are evaluated on densities that were converged without them. CCSD(T) is on restricted Hartree–Fock orbitals in x2c-TZVPPall, with a frozen core, and without the empty natural orbitals that MP2 and HSE06 hardly fill. MP2 adds those orbitals and the step to x2c-QZVPPall with diffuse functions, without extrapolating. Whatever the cluster leaves out, such as most of a molecule's binding by dispersion, stays the hybrid's. As a test of the cut, the change from r²SCAN+rVV10 to HSE06-D3(BJ) in the barrier differs by 0.09 eV between cluster and slab, or 17% of that value. In six steps of deposition, ωB97M-V's values on a cluster lay a mean 0.07 eV (6%) from its values on the whole slab in our DFT code, mostly binding more, and 0.19 eV (25%) for one adsorption.", "zero_point_terms": "They are harmonic, from the vibrations of 11 atoms at and around the reacting bonds, with all the others held. DFT's are from central differences of 0.03 Å, which soften the turning of an X–H, so that a free H₂'s or HF's reads up to about 200i cm⁻¹. "}, "known_errors": ["Where 17 saddles from the same search were set against experiments, mostly for small molecules on silicon and metals, r²SCAN+rVV10's energy from the gas was off by 0.38 eV on average (70% of their mean size), and too low in 16. Against seven measured activation energies of eliminations from silanes, halodisilanes and germanes in the gas, r²SCAN+rVV10 with zero-point terms was off by 0.18 eV on average (8%), and missed our mark on the changes between like reactions (0.28 eV off, or about 100% of their mean size). On those molecules ωB97M-V (7%) and CCSD(T) (5%) met our marks. The highest step of one atom's removal didn't predict the measured activation energies of eight whole etches of Si and SiO₂, and missed our mark. Three of those, all by halogens or their atoms, had a stage for which no path to a stable product was found, and the other five were off by 0.8 eV on average (about 80%). These checks, and any counts of repeated searches, are from calculations in our DFT code, another code. The quickest 26 of 28 steps that were searched afresh in both codes had the same sort of outcome, though in one a search found only a part of the path. Their r²SCAN+rVV10 barriers and other energies differed by a mean 0.018 eV (under 2%), and by at most 0.05 eV but for two reaction energies (0.13 and 0.28 eV), whose searches probably found different products. The other 2 weren't compared.", "In a random 44 steps with a whole barrier, a harder search from another seed moved that by a mean 0.04 eV (3%), and lowered no highest saddle by over 0.05 eV, but in two it found only a barrier 0.3 or 0.5 eV (5 or 48%) higher. Of eight with a partial or stray path, it lowered one by 1.05 eV (75% of those barriers' mean). Of 11 with no barrier, it gave a saddle in one. ", "Energies are electronic ones, extrapolated to no smearing, with no zero-point, thermal or entropy terms and no spin–orbit coupling. They hold for this slab and coverage, and the slab's size wasn't varied for this case.", "A lower adsorbed form may still lie nearby. ", "A surface that earlier steps prepared may not be in its lowest form. "], "doubts": ["Some of these results are doubtful; see the notes after them."], "reacting_bonds": {"mechanism_searched": "The reacting Si atom gains F, and the O atom from which it parts gains H. The proton goes by way of H₂O, which takes it and gives up one of its own.", "site_and_mechanism": "by a relay", "bonds_to_form": ["Si72–F98", "O100–H99", "O70–H101"], "bonds_to_break": ["F98–H99", "O100–H101", "Si72–O70"]}, "outcome": "One saddle was found on the path. The step's largest rise is from the path's end to the products apart.", "values": [{"quantity": "barrier", "definition": "The energy of the saddle less that of the adsorbed complex. The path itself starts 0.29 eV above the latter, and no barrier between those two was calculated.", "eV": {"r²SCAN+rVV10": 0.55, "CCSD(T) on a cluster": 0.61, "HSE06-D3(BJ)": 0.56, "rev-vdW-DF2": 0.48, "RPBE": 0.5, "ωB97M-V on a cluster": 0.54}, "agreement": "The slab's 3 methods with dispersion span 0.08 eV, or 15% of r²SCAN+rVV10's value.", "zero_point_term_to_add_eV": {"r²SCAN+rVV10": 0.0}}, {"quantity": "saddle's energy from the gas", "definition": "The energy of the saddle less that of the reactants apart. It's negative where the saddle lies below the gas's level.", "eV": {"r²SCAN+rVV10": -0.58, "CCSD(T) on a cluster": -0.18, "HSE06-D3(BJ)": -0.32, "rev-vdW-DF2": -0.42, "RPBE": 0.36, "ωB97M-V on a cluster": -0.33}, "agreement": "The slab's 3 methods with dispersion agree on the sign, and span 0.26 eV, or 45% of r²SCAN+rVV10's value. RPBE, without dispersion, has the opposite sign to r²SCAN+rVV10.", "zero_point_term_to_add_eV": {"r²SCAN+rVV10": 0.18}}, {"quantity": "reverse barrier", "definition": "The energy of the saddle less that of the path's end.", "eV": {"r²SCAN+rVV10": 0.66, "CCSD(T) on a cluster": 0.91, "HSE06-D3(BJ)": 0.8, "rev-vdW-DF2": 0.7, "RPBE": 1.04, "ωB97M-V on a cluster": 0.81}, "agreement": "The slab's 3 methods with dispersion span 0.14 eV, or 21% of r²SCAN+rVV10's value.", "zero_point_term_to_add_eV": {"r²SCAN+rVV10": -0.01}}, {"quantity": "largest rise", "definition": "Each method's own largest rise from one state to a later one, between the reactants and the products, among the states that it calculated. In r²SCAN+rVV10 it's from the path's end to the products apart.", "eV": {"r²SCAN+rVV10": 1.05, "CCSD(T) on a cluster": 0.91, "HSE06-D3(BJ)": 0.95, "rev-vdW-DF2": 0.88, "RPBE": 0.5, "ωB97M-V on a cluster": 0.95}, "agreement": "The slab's 3 methods with dispersion span 0.17 eV, or 16% of r²SCAN+rVV10's value.", "zero_point_term_to_add_eV": {"r²SCAN+rVV10": -0.13}}, {"quantity": "adsorption energy", "definition": "The energy of the adsorbed complex less that of the reactants apart. It's negative where the gas binds, before it reacts. Only places near the reacting sites were searched.", "eV": {"r²SCAN+rVV10": -1.14, "CCSD(T) on a cluster": -0.8, "HSE06-D3(BJ)": -0.89, "rev-vdW-DF2": -0.9, "RPBE": -0.15, "ωB97M-V on a cluster": -0.88}, "agreement": "The slab's 3 methods with dispersion agree on the sign, and span 0.25 eV, or 22% of r²SCAN+rVV10's value. RPBE, without dispersion, has the same sign as r²SCAN+rVV10.", "zero_point_term_to_add_eV": {"r²SCAN+rVV10": 0.18}}, {"quantity": "reaction energy", "definition": "The energy of the products apart less that of the reactants apart. It's negative where the step releases energy. The surface after was relaxed from this path's end, and may not be in its lowest form.", "eV": {"r²SCAN+rVV10": -0.2, "CCSD(T) on a cluster": -0.19, "HSE06-D3(BJ)": -0.18, "rev-vdW-DF2": -0.24, "RPBE": -0.62, "ωB97M-V on a cluster": -0.2}, "agreement": "The slab's 3 methods with dispersion agree on the sign, and span 0.06 eV, or 30% of r²SCAN+rVV10's value. RPBE, without dispersion, has the same sign as r²SCAN+rVV10.", "zero_point_term_to_add_eV": {"r²SCAN+rVV10": 0.06}}, {"quantity": "reaction energy to the lowest product found", "definition": "The same equation's energy, to the lowest product of a separate search over sites and conformers, which a learned potential proposed and DFT relaxed. No path to that product was calculated. This case's series take this value. Its route or site: by a relay. In it O70 is bonded to H101 and Si79; H101 is bonded to O70.", "eV": {"r²SCAN+rVV10": -0.26, "HSE06-D3(BJ)": -0.23, "rev-vdW-DF2": -0.3, "RPBE": -0.63}, "agreement": "The slab's 3 methods with dispersion agree on the sign, and span 0.07 eV, or 27% of r²SCAN+rVV10's value. RPBE, without dispersion, has the same sign as r²SCAN+rVV10."}, {"quantity": "reaction energy before anything leaves", "definition": "The energy of the path's end less that of the reactants apart.", "eV": {"r²SCAN+rVV10": -1.24, "CCSD(T) on a cluster": -1.1, "HSE06-D3(BJ)": -1.13, "rev-vdW-DF2": -1.11, "RPBE": -0.68, "ωB97M-V on a cluster": -1.15}, "agreement": "The slab's 3 methods with dispersion agree on the sign, and span 0.13 eV, or 10% of r²SCAN+rVV10's value. RPBE, without dispersion, has the same sign as r²SCAN+rVV10.", "zero_point_term_to_add_eV": {"r²SCAN+rVV10": 0.19}}, {"quantity": "desorption energy of what leaves", "definition": "The energy of the products apart less that of the path's end. It includes the surface's relaxation afterwards, and no barrier to it was searched for.", "eV": {"r²SCAN+rVV10": 1.05, "CCSD(T) on a cluster": 0.91, "HSE06-D3(BJ)": 0.95, "rev-vdW-DF2": 0.88, "RPBE": 0.06, "ωB97M-V on a cluster": 0.95}, "agreement": "The slab's 3 methods with dispersion agree on the sign, and span 0.17 eV, or 16% of r²SCAN+rVV10's value. RPBE, without dispersion, has the same sign as r²SCAN+rVV10.", "zero_point_term_to_add_eV": {"r²SCAN+rVV10": -0.13}}], "rate_constants": {"about": "log₁₀ of rates in s⁻¹ over one saddle at one site, by harmonic transition-state theory. Each takes its method's energies, and r²SCAN+rVV10's quantum vibrations of the atoms that the zero-point terms cover, with those under 50 cm⁻¹ raised to that. The spread is that of the methods with dispersion. It isn't the whole error, since tunnelling, other paths, anharmonic motion and the other atoms' entropy are left out. None is given where a barrier is too low for the theory, or from a molecule that the method binds by under 3kT. They haven't been checked against measurements, and aren't rates of growth or etching.", "tables": [{"of": "From the adsorbed complex over the saddle. The molecule can desorb instead, so this doesn't rank gases by how readily they react. The products lie above this saddle, so the whole step can be far slower.", "rates": [{"celsius": 25, "log10_per_second": {"r²SCAN+rVV10": 2.2, "CCSD(T) on a cluster": 1.2, "HSE06-D3(BJ)": 2.1, "rev-vdW-DF2": 3.4, "RPBE": null, "ωB97M-V on a cluster": 2.4}, "spread_in_decades": 2.2}, {"celsius": 250, "log10_per_second": {"r²SCAN+rVV10": 6.1, "CCSD(T) on a cluster": 5.5, "HSE06-D3(BJ)": 6.0, "rev-vdW-DF2": 6.8, "RPBE": null, "ωB97M-V on a cluster": 6.2}, "spread_in_decades": 1.3}, {"celsius": 600, "log10_per_second": {"r²SCAN+rVV10": 8.1, "CCSD(T) on a cluster": 7.8, "HSE06-D3(BJ)": 8.0, "rev-vdW-DF2": 8.5, "RPBE": null, "ωB97M-V on a cluster": 8.2}, "spread_in_decades": 0.7}]}, {"of": "Backwards from the path's end over the saddle. The molecule can desorb instead, so this doesn't rank gases by how readily they react.", "rates": [{"celsius": 25, "log10_per_second": {"r²SCAN+rVV10": 0.4, "CCSD(T) on a cluster": -3.9, "HSE06-D3(BJ)": -2.0, "rev-vdW-DF2": -0.2, "RPBE": null, "ωB97M-V on a cluster": -2.2}, "spread_in_decades": 4.3}, {"celsius": 250, "log10_per_second": {"r²SCAN+rVV10": 4.9, "CCSD(T) on a cluster": 2.5, "HSE06-D3(BJ)": 3.6, "rev-vdW-DF2": 4.6, "RPBE": null, "ωB97M-V on a cluster": 3.4}, "spread_in_decades": 2.4}, {"celsius": 600, "log10_per_second": {"r²SCAN+rVV10": 7.3, "CCSD(T) on a cluster": 5.8, "HSE06-D3(BJ)": 6.4, "rev-vdW-DF2": 7.1, "RPBE": null, "ωB97M-V on a cluster": 6.4}, "spread_in_decades": 1.5}]}]}, "notes": ["Where two minima follow each other on the path, the saddle between them wasn't located. They can differ in conformation or in bonding.", "The first search's path had its top at -0.58 eV from the reactants apart in r²SCAN+rVV10, and a saddle at which none of the step's bonds was clearly changing. So the search was repeated from another seed. That gave a path whose saddles and end reach -0.60 eV, and whose reaction energy, with any further reactions, is -0.20 eV. It was less sound or not clearly better, so this record gives the first. The first's reaction energy is -0.20 eV."], "states": {"about": "All of these are r²SCAN+rVV10's, unless a key names another method. An atom's number is its place in the cell, and a bonded neighbour is any atom within about 1.3 times the sum of the covalent radii, which at a saddle can be a mere contact. Energies count from the surface before the step, with any arriving gas far away. An imaginary wavenumber is from DFT's curvature along a direction that the optimiser's model gave, so its size is roughly a lower limit. Stiff vibrations are the harmonic ones above 1300 cm⁻¹, of the atoms around the reacting bonds alone. A slab's gap and edges are those of the whole thin slab at its k-points, surface states and underside included, so they aren't the material's own. Where a molecule has no bound empty level, its LUMO is a state of its box. The dipole is the whole cell's, and is positive where its positive end is on top. Bader's charges are from VASP's smooth valence density, in basins that critic2 found, and in tests lay up to 0.23 e from those of our DFT code (about 6% of Si's, and 10% of H's). ", "in_order": [{"state": "the surface before the step", "is": "a minimum", "lengths_Å": {"Si72–O70": 1.61}, "bonded_neighbours_Å": {"O70": "Si79 1.60, Si72 1.61", "Si72": "F96 1.56, F93 1.57, F92 1.57, O70 1.61"}, "bader_charges_e": {"O70": -1.61, "Si72": 3.29}, "gap_eV": {"r²SCAN+rVV10": 6.46, "HSE06-D3(BJ)": 7.62}, "band_edges_from_the_vacuum_eV": {"r²SCAN+rVV10": {"highest_filled": -8.87, "lowest_empty": -2.41}, "HSE06-D3(BJ)": {"highest_filled": -9.85, "lowest_empty": -2.23}}, "dipole_e_Å": -0.9, "angles_deg": {"Si72–O70–Si79": 138}}, {"state": "the first arriving gas", "is": "a molecule of HF", "lengths_Å": {"F98–H99": 0.92}, "stiff_vibrations_per_cm": [4055], "bonded_neighbours_Å": {"F98": "H99 0.92", "H99": "F98 0.92"}, "bader_charges_e": {"F98": -0.77, "H99": 0.77}, "homo_lumo_gap_eV": {"r²SCAN+rVV10": 9.72, "HSE06-D3(BJ)": 10.73}}, {"state": "the second arriving gas", "is": "a molecule of H₂O", "lengths_Å": {"O100–H101": 0.96}, "stiff_vibrations_per_cm": [1629, 3778, 3882], "bonded_neighbours_Å": {"O100": "H101 0.96, H102 0.96", "H101": "O100 0.96"}, "bader_charges_e": {"O100": -1.25, "H101": 0.62}, "homo_lumo_gap_eV": {"r²SCAN+rVV10": 7.19, "HSE06-D3(BJ)": 7.95}}, {"state": "the adsorbed complex", "is": "a minimum off the path, the lowest that was found with the gas whole, which may lie at another site", "energy_eV": -1.14, "lengths_Å": {"O100–H99": 1.47, "F98–H99": 0.99, "O100–H101": 0.96, "F98–H97": 1.93, "F98–Si79": 2.92}, "stiff_vibrations_per_cm": [1598, 2748, 3738, 3833], "bonded_neighbours_Å": {"Si79": "F95 1.59, O70 1.60, O80 1.63, O68 1.63", "H97": "O60 0.97", "F98": "H99 0.99", "H99": "F98 0.99", "O100": "H101 0.96, H102 0.97", "H101": "O100 0.96"}, "bader_charges_e": {"Si79": 3.26, "H97": 0.69, "F98": -0.82, "H99": 0.76, "O100": -1.25, "H101": 0.66, "sum over the atoms from the gas": 0.01}, "gap_eV": {"r²SCAN+rVV10": 6.44, "HSE06-D3(BJ)": 7.59}, "dipole_e_Å": -0.34}, {"state": "the path's start", "is": "a minimum", "energy_eV": -0.85, "lengths_Å": {"Si72–F98": 2.49, "O100–H99": 1.53, "O70–H101": 3.04, "F98–H99": 0.97, "O100–H101": 0.97, "Si72–O70": 1.62}}, {"state": "the saddle", "is": "a saddle", "energy_eV": -0.58, "lengths_Å": {"Si72–F98": 1.65, "O100–H99": 0.97, "O70–H101": 1.08, "F98–H99": 1.93, "O100–H101": 1.39, "Si72–O70": 1.85}, "angles_deg": {"H99–F98–Si72": 129, "O70–Si72–F98": 83, "F98–H99–O100": 125, "H101–O100–H99": 96, "O100–H101–O70": 171, "Si72–O70–H101": 115}, "stiff_vibrations_per_cm": [1547, 1641, 1908, 3657, 3783], "bonded_neighbours_Å": {"O70": "H101 1.08, Si79 1.65, Si72 1.85", "Si72": "F93 1.58, F96 1.59, F98 1.65, F92 1.65, O70 1.85", "F98": "Si72 1.65", "H99": "O100 0.97", "O100": "H102 0.97, H99 0.97", "H101": "O70 1.08"}, "bader_charges_e": {"O70": -1.55, "Si72": 3.3, "F98": -0.84, "H99": 0.67, "O100": -1.25, "H101": 0.69}, "gap_eV": {"r²SCAN+rVV10": 6.43, "HSE06-D3(BJ)": 7.56}, "dipole_e_Å": -0.75}, {"state": "intermediate 1", "is": "a minimum", "energy_eV": -1.15, "lengths_Å": {"Si72–F98": 1.57, "O100–H99": 0.97, "O70–H101": 1.0, "F98–H99": 2.9, "O100–H101": 1.61, "Si72–O70": 3.26}, "stiff_vibrations_per_cm": [1621, 3032, 3715, 3820], "bonded_neighbours_Å": {"O70": "H101 1.00, Si79 1.60", "Si72": "F93 1.56, F92 1.56, F96 1.56, F98 1.57", "F98": "Si72 1.57", "H99": "O100 0.97", "O100": "H102 0.96, H99 0.97", "H101": "O70 1.00"}, "bader_charges_e": {"O70": -1.51, "Si72": 3.3, "F98": -0.83, "H99": 0.69, "O100": -1.27, "H101": 0.7}, "gap_eV": {"r²SCAN+rVV10": 6.41, "HSE06-D3(BJ)": 7.55}, "dipole_e_Å": -0.48}, {"state": "the path's end", "is": "a minimum", "energy_eV": -1.24, "lengths_Å": {"Si72–F98": 1.56, "O100–H99": 0.96, "O70–H101": 0.99, "F98–H99": 3.59, "O100–H101": 1.69, "Si72–O70": 3.98}, "stiff_vibrations_per_cm": [1633, 3280, 3696, 3848], "bonded_neighbours_Å": {"O70": "H101 0.99, Si79 1.60", "Si72": "F92 1.56, F98 1.56, F93 1.56, F96 1.57", "F98": "Si72 1.56", "H99": "O100 0.96", "O100": "H99 0.96, H102 0.97", "H101": "O70 0.99"}, "bader_charges_e": {"O70": -1.5, "Si72": 3.3, "F98": -0.83, "H99": 0.67, "O100": -1.32, "H101": 0.71}, "gap_eV": {"r²SCAN+rVV10": 6.37, "HSE06-D3(BJ)": 7.49}, "dipole_e_Å": -0.18}, {"state": "the surface after the step", "is": "a minimum", "lengths_Å": {"O70–H101": 0.96}, "stiff_vibrations_per_cm": [3834], "bonded_neighbours_Å": {"O70": "H101 0.96, Si79 1.62", "H101": "O70 0.96"}, "bader_charges_e": {"O70": -1.46, "H101": 0.68}, "gap_eV": {"r²SCAN+rVV10": 6.42, "HSE06-D3(BJ)": 7.54}, "band_edges_from_the_vacuum_eV": {"r²SCAN+rVV10": {"highest_filled": -8.32, "lowest_empty": -1.9}, "HSE06-D3(BJ)": {"highest_filled": -9.29, "lowest_empty": -1.75}}, "dipole_e_Å": -0.46}, {"state": "the first leaving gas", "is": "a molecule of H₂O", "lengths_Å": {"O100–H99": 0.96}, "stiff_vibrations_per_cm": [1637, 3786, 3889], "bonded_neighbours_Å": {"H99": "O100 0.96", "O100": "H99 0.96, H102 0.96"}, "bader_charges_e": {"H99": 0.62, "O100": -1.24}, "homo_lumo_gap_eV": {"r²SCAN+rVV10": 7.2, "HSE06-D3(BJ)": 7.96}}, {"state": "the second leaving gas", "is": "a molecule of SiF₄", "lengths_Å": {"Si72–F98": 1.56}, "bonded_neighbours_Å": {"Si72": "F96 1.56, F93 1.56, F92 1.56, F98 1.56", "F98": "Si72 1.56"}, "bader_charges_e": {"Si72": 3.3, "F98": -0.82}, "homo_lumo_gap_eV": {"r²SCAN+rVV10": 10.5, "HSE06-D3(BJ)": 11.51}}]}, "structures": {"about": "Positions in Å of the reacting groups and the atoms that hold them, with the vacuum along +z. The minima and saddles are r²SCAN+rVV10's. The slab is periodic in its plane, so two bonded atoms may be printed a cell apart.", "the path's start": "O70 9.86 6.57 15.33; Si72 8.85 7.82 15.58; Si79 11.42 6.41 15.02; F92 9.03 8.68 14.25; F93 9.27 8.81 16.71; F96 7.35 7.42 15.61; F98 8.66 6.52 17.70; H99 9.01 5.62 17.66; O100 9.56 4.20 17.58; H101 10.39 4.15 17.09; H102 8.92 3.65 17.09", "the saddle": "O70 10.03 6.21 15.63; Si72 8.82 7.59 15.68; Si79 11.57 6.34 15.05; F92 9.73 8.12 14.40; F93 9.35 8.62 16.76; F96 7.46 8.04 14.97; F98 8.00 6.58 16.69; H99 8.61 4.96 17.52; O100 9.45 4.50 17.31; H101 9.84 5.40 16.32; H102 9.18 3.64 16.97", "the path's end": "O70 9.73 6.49 14.98; Si72 5.84 6.83 15.79; Si79 11.33 6.39 14.89; F92 7.12 7.65 15.44; F93 5.60 6.86 17.34; F96 4.61 7.51 15.10; F98 5.93 5.35 15.29; H99 8.42 5.47 17.87; O100 8.23 5.46 16.92; H101 9.24 6.18 15.79; H102 7.97 4.55 16.71"}, "notes_on_the_results": {"doubts": ["This is one patch of 1.5 nm² of one glass, whose sites differ from each other and from other patches'. It has strained small rings, and hollows about 5 Å deep. Its highest filled level lies at its back.", "At the saddle none of the step's own bonds is clearly forming or breaking: each is either well beyond a bond's length or little changed by the unstable mode, in which F98 moves most. So it's either a very loose saddle or that of another motion on the way, such as a group's turning. Values that rest on it are this path's, and a better path may lie lower."]}, "run_times": ["search for the lowest product with the learned potential PET-MAD and D3(BJ), 3 runs (97 to 102 atoms): 284 to 598 s each on 16 vCPUs (AMD EPYC, Intel Xeon).", "relaxations with the learned potential PET-MAD and D3(BJ) (97 atoms): 411 s on 8 vCPUs (AMD EPYC).", "search for the step's paths with the learned potential PET-MAD and D3(BJ), 2 runs (102 atoms): 3,111 to 3,833 s each on 16 vCPUs (AMD EPYC, Intel Xeon).", "starts for a second search with the learned potential PET-MAD and D3(BJ), 2 runs (102 atoms): 433 to 530 s each on 8 vCPUs (AMD EPYC).", "searches for saddles and their ends with a learned potential, and not DFT, 2 runs (102 atoms): 112 to 149 s each on one shared H100.", "single points on a second search's paths with the learned potential PET-MAD and D3(BJ), 2 runs (102 atoms): 155 to 161 s each on 4 vCPUs (AMD EPYC, Intel Xeon).", "first guesses at the step's saddles with the learned potential PET-MAD and D3(BJ) (99 atoms): 271 s on 16 vCPUs (Intel Xeon).", "relaxations with a learned potential, and not DFT (94 atoms): 33 s on one shared H100.", "checks of the proposed structures with the learned potential PET-MAD and D3(BJ) (99 atoms): 48 s on 8 vCPUs (Intel Xeon).", "search for adsorbed complexes with the learned potential PET-MAD and D3(BJ), 2 runs (102 atoms): 608 to 958 s each on 16 vCPUs (AMD EPYC, Intel Xeon).", "single points of a molecule or a capped cluster in HSE06-D3(BJ), ωB97M-V, r²SCAN+rVV10, in a triple-zeta basis, in PySCF, 10 runs (2 to 14 atoms): 10 to 103 s each on 8 vCPUs (AMD EPYC, Intel Xeon).", "CCSD(T) of a molecule or a capped cluster in a triple-zeta basis, with MP2 in a quadruple-zeta one, in PySCF, 6 runs (2 to 9 atoms): 6 to 93 s each on 8 vCPUs (AMD EPYC, Intel Xeon).", "CCSD(T) of a molecule or a capped cluster in a triple-zeta basis, with MP2 in a quadruple-zeta one, in PySCF, 4 runs (14 atoms): 270 to 430 s each on 16 vCPUs (AMD EPYC)."]}